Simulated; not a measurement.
{"formula": "RbKYb2P2", "space_group": "P4mm", "property": "relaxed structure and formation energy", "method": {"name": "r²SCAN+rVV10", "program": "our DFT code", "known_error": "On compounds with a large volume per atom in our tests, it missed measured formation enthalpies by 0.06 eV per atom and volumes by 1.7% on average. Its competing phases and elements may have used any of our builds. Put on one zero, their energies agreed within 0.13 meV per atom in nine of ten, but about one magnetic run in fifty ended in another state."}, "notes": ["A learned potential took the relaxation's first steps, and DFT finished it. No distortion of lower symmetry was looked for, except any that an order of spins or orbitals brings, so the crystal may be unstable against one.", "The hull is built from a list of measured and predicted phases of these elements, in the same method. Most of those were relaxed by a learned potential and then loosely by DFT, which in a few left the potential's cell as it was.", "A label such as P1 counts that element's sites, in the structure's order.", "The formation energy is relative to bcc Rb, bcc K, fcc Yb and black P (measured enthalpies usually start from red P or else from white P, which lies higher).", "Our list of phases has no other structure of this formula, so none was compared.", "r²SCAN binds trivalent Yb too weakly, by about 0.6 eV for each Yb atom beyond its usual error, and divalent YbCl₂ by 0.4, in our tests against measurement.", "With spin–orbit coupling a gap in r²SCAN+rVV10 is usually too narrow, so it needn't be nearer the real one than the gap without."], "caution": "Some of these results are doubtful; see the notes after them.", "values": {"formation_energy_eV_per_atom": -0.956, "energy_above_hull_meV_per_atom": 69, "cohesive_energy_eV_per_atom": 3.18, "band_gap_eV": 0.13, "gap_is_direct": true, "least_direct_gap_eV": 0.13, "density_g_per_cm3": 4.77, "volume_Å3_per_atom": 30.89, "magnetic_order": "none", "formation_energy_with_spin_orbit_eV_per_atom": -0.942, "band_gap_with_spin_orbit_eV": 0.0, "states_at_fermi_level_with_spin_orbit_per_eV_per_atom": null, "dimensions_of_bonding": 3, "is_polar": true, "nearest_neighbours_Å": {"Yb–P": 2.82, "K–P": 3.34, "Rb–P": 3.37}, "neighbours": {"Rb": "5 P (1 at 3.37 and 4 at 3.79 Å) [RbP₅ square pyramid; 1 more P at 4.29 Å]", "K": "5 P (1 at 3.34 and 4 at 3.79 Å) and 4 Yb at 3.80 Å [1 more P at 4.31 Å]", "Yb": "4 P (2 at 2.82 and 2 at 2.84 Å) and 4 Yb at 3.48 Å [YbP₄ tetrahedron, angles 104 to 121°]", "P1": "4 Yb at 2.82 Å, 1 Rb at 3.37 Å and 4 K at 3.79 Å", "P2": "4 Yb at 2.84 Å, 1 K at 3.34 Å and 4 Rb at 3.79 Å"}, "shortest_distances_of_other_pairs_Å": {"Rb–Yb": 3.81, "Rb–K": 3.94}, "lowest_mixture_of_other_formulas": [{"formula": "Yb4P3", "space_group": "I-43d", "share_of_atoms": 0.583, "formation_energy_eV_per_atom": -1.558, "structure_is_by_analogy": true}, {"formula": "K3P", "space_group": "P6_3/mmc", "share_of_atoms": 0.167, "formation_energy_eV_per_atom": -0.36, "structure_is_from": "the Materials Project"}, {"formula": "Rb2KP", "space_group": "P6_3/mmc", "share_of_atoms": 0.167, "formation_energy_eV_per_atom": -0.334, "structure_is_by_analogy": true}, {"formula": "Rb", "share_of_atoms": 0.083}], "energy_above_that_mixture_meV_per_atom": 69}, "structure": {"cell": {"a": 4.92, "c": 7.656}, "sites": [["Rb", "1a", 0, 0, 0], ["K", "1b", 0.5, 0.5, 0.242], ["Yb", "2c", 0.5, 0, 0.6204], ["P", "1a", 0, 0, 0.4397], ["P", "1b", 0.5, 0.5, 0.8053]], "relaxed_in": "r²SCAN+rVV10", "before_relaxation": {"source": "a calculated one from the Open Quantum Materials Database", "space_group": "P4mm", "cell": {"a": 4.98, "c": 7.671}, "sites": [["Rb", "1a", 0, 0, 0], ["K", "1b", 0.5, 0.5, 0.2476], ["Yb", "2c", 0.5, 0, 0.6241], ["P", "1a", 0, 0, 0.4367], ["P", "1b", 0.5, 0.5, 0.8137]]}}, "notes_on_the_results": {"notes": ["The values with spin–orbit coupling rest on a further run, with no atom moved. All the others leave it out. In our tests on six compounds, our DFT code and VASP differed by 0.01 eV per atom on average in the coupling's effect on the formation energy. The states vary steeply with energy near the Fermi level, so their average can be far from the density at that level itself.", "With a gap as narrow as this crystal's, r²SCAN+rVV10 can put the wrong valley lowest, as it does in Ge.", "Through its 4 P, Yb shares edges with 4 Yb, and corners with 4 Yb (Yb–P–Yb 120 to 121°). That count leaves out Rb and K.", "No moments survive from a start with parallel spins.", "The band gap is direct, at M. The valence bands are as high at A, to within 0.01 eV. r²SCAN puts ytterbium's filled 4f states too high, so the real gap may be much wider than r²SCAN's.", "With spin–orbit coupling it has no gap, as the valence and conduction bands touch."]}, "run_times": {"relaxation_and_ground_state": ["The learned potential PET-MAD, first guess at the structure, which DFT may not use (6 atoms): 9 s on 4 vCPUs (Intel Xeon).", "Our DFT code, r²SCAN+rVV10 single point, 5 runs (6 atoms): from 6 s (64 k-points, light settings) to 23 s (256 k-points) on 4 vCPUs (Intel Xeon), summing to 72 s.", "Our DFT code, r²SCAN+rVV10 relaxation (6 atoms, 96 k-points, 6 steps): 26 s on 4 vCPUs (Intel Xeon).", "Our DFT code, r²SCAN+rVV10 single point (6 atoms, 64 k-points, spin-polarised, light settings): 16 s on 4 vCPUs (Intel Xeon).", "Our DFT code, r²SCAN+rVV10 single point with band energies, 2 runs (6 atoms, 128 k-points): 20 s (bands at 28 k-points) and 24 s (bands at 89 k-points) on 4 vCPUs (Intel Xeon).", "Our DFT code, r²SCAN+rVV10+SOC single point with band energies (6 atoms, 64 k-points, bands at 11 k-points): 24 s on 4 vCPUs (Intel Xeon).", "Our DFT code, r²SCAN+rVV10+SOC single point with density of states (6 atoms, 108 k-points, 864-point k-mesh for the density of states): 43 s on 16 vCPUs (AMD EPYC).", "Together these used 24 vCPU-minutes."]}}